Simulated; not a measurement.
{"fragment": "OH", "formula": "HO", "face": "Ir(111)", "about": "Part of a network of reactions for the thermal atomic layer deposition of Ir on itself. The slab was cut from the crystal at rev-vdW-DF2's lattice (a = 3.859 Å), and is 11.1 Å thick, with its lowest 67% of atoms held. In rev-vdW-DF2's tests of this slab with Cl, CO and an adatom, a finer k-mesh than the energies' moved an energy of adsorption by up to 0.02 eV (1.0%), a wider cell (where the site was the same) by 0.05 eV (2.3%), and more held layers by 0.06 eV (2.9%), where the percentages are of those energies' mean size.", "method": "Plane-wave PAW DFT. rev-vdW-DF2 made the structures and vibrations, from starts that learned potentials proposed, and r²SCAN+rVV10, optB88-vdW and RPBE are single points on those structures. optB88-vdW is close kin to rev-vdW-DF2, so their agreement shows little, and RPBE has no dispersion, so it binds large fragments too weakly. A star marks what is adsorbed. Each fragment is alone in its cell on a clean face, where a film that grows is crowded and rough. Energies are electronic, with no zero-point energy unless they say so. The slab is Ir96, with its lowest 64 atoms held, in a cell of 1.03 nm² by 27.5 Å, with a dipole correction. Its k-mesh is 2×2 shifted for structures and 3×3 shifted for energies, which are extrapolated from a Gaussian smearing of 0.2 eV. Each energy had a search for lower electronic states. rev-vdW-DF2's also tested for a magnet, and the other methods have spin only where it found one. Free molecules and solids were relaxed in rev-vdW-DF2 too, in cells and meshes of their own, and each method has one cutoff for them and the slab. Atoms count as bonded within 1.22 times the sum of their covalent radii plus 0.1 Å, and hollows of different stacking aren't told apart. Wavenumbers are with the slab held still, so by the reduced mass the stretch of a bond to one of its atoms is too low, by up to about half where that atom is much the lighter.", "search": "The learned potential PET-MAD relaxed 32 starts, which were made by docking it at random sites. It then tried 16 changes to the lowest. Another learned potential relaxed 48 more starts. DFT relaxed 3 of the proposed structures.", "known_errors": ["Against 9 binding energies of H, O and small molecules on Ru, Rh and Ir, derived from measurements, the mean absolute error was 0.33 eV (29% of the mean size) in rev-vdW-DF2, 0.49 (43%) in r²SCAN+rVV10, 0.33 (29%) in optB88-vdW and 0.29 (25%) in RPBE. In rev-vdW-DF2, all of them were too strong. RPBE's error is mostly that of NH₃ and two alkanes, which it binds too weakly or not at all. In rev-vdW-DF2, 7 differences between them of over 0.2 eV (0.61 on average) were 25% off, and 100% had the right sign. So rev-vdW-DF2 missed our pass mark (0.2 eV and 25%, with differences under 50% off and 85% right in sign). Trends between faces are barely tested. No measured case had a halogen, a precursor or a large ligand, or was on Mo or a compound.", "A random 75 early fragments were searched again, about three times as hard and from another seed. In rev-vdW-DF2 that found a state over 0.1 eV lower (3% of a mean formation energy) in 6 of them, by at most 0.8 eV. The larger ones among them had had about 50 to 65 starts on PET-MAD, where later ones have 112."], "formation_energy_eV": {"reaction": "H2O(g) → OH* + 0.5 H2(g)", "rev-vdW-DF2": 0.2, "r²SCAN+rVV10": 0.1, "optB88-vdW": 0.18, "RPBE": 0.67, "range": "0.57 eV, 198% of their mean size (0.10 eV without RPBE)", "signs": "agree"}, "in_rev-vdW-DF2": {"bonded": "O to 2 Ir", "bonds_to_the_slab_Å": {"O1–Ir(s)": [2.15, 2.15]}, "own_bonds_Å": {"O1–H2": 0.98}, "bader_charge_e": -0.39, "bader_charges_e": {"O1": -0.94, "H2": 0.55}, "work_function_eV": {"clean": 5.75, "with_it": 5.55}, "d_band_centre_of_the_bonded_atoms_when_clean_eV": -2.13, "largest_move_of_a_slab_atom_Å": 0.09, "wavenumbers_cm-1": "179 219 408 715 741 3523", "poses_and_their_eV_above_it_on_the_structures_mesh": [["O to 2 Ir", 0.0], ["O to 1 Ir", 0.09], ["O to 3 Ir", 0.11]], "structure_Å": "O1 0.00 0.00 1.73; H2 -0.76 0.44 2.16; Ir(s) -0.67 -1.18 0.06; Ir(s) 0.69 1.17 0.06"}, "run_times": ["a search for a fragment's poses with the learned potential PET-MAD (98 atoms): 75 s on 16 vCPUs (AMD EPYC).", "relaxations with a learned potential, and not DFT (98 atoms): 4 s on one shared H100.", "rev-vdW-DF2 relaxation of a slab, 4 runs (96 to 98 atoms): 58 to 149 s each on 16 vCPUs (AMD EPYC).", "rev-vdW-DF2 single point on a slab, with a search for lower electronic states, 4 runs (96 to 98 atoms): 30 to 529 s each on 16 vCPUs (AMD EPYC).", "r²SCAN+rVV10 single point on a slab, with a search for lower electronic states, 2 runs (96 to 98 atoms): 201 to 206 s each on 16 vCPUs (AMD EPYC).", "optB88-vdW single point on a slab, with a search for lower electronic states, 2 runs (96 to 98 atoms): 52 to 60 s each on 16 vCPUs (AMD EPYC).", "RPBE single point on a slab, with a search for lower electronic states, 2 runs (96 to 98 atoms): 39 to 57 s each on 16 vCPUs (AMD EPYC).", "rev-vdW-DF2 force constants of an adsorbate by finite differences in the DFT code (98 atoms): 308 s on 16 vCPUs (AMD EPYC)."]}